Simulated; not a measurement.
{"formula": "SrScB12", "space_group": "P4/mmm", "property": "electric field gradients and quadrupole couplings", "method": {"name": "r²SCAN", "program": "dft", "known_error": "In our tests on 74 crystals, 83 quadrupole couplings of various elements lay typically 10% from the measured ones, and within 25% four times in five, though small ones can be far off."}, "notes": ["The gradients are for atoms at rest. Vzz is the tensor's principal value of largest size. A coupling is the size of eQVzz/h, for the isotope's tabulated quadrupole moment Q (Stone, IAEA, INDC(NDS)-0833, 2021). A site's number counts its element's sites in the structure's order."], "caution": "Some of these results are doubtful; see the notes after them.", "structure": {"cell": {"a": 4.119, "c": 8.242}, "sites": [["Sr", "1a", 0, 0, 0], ["Sc", "1b", 0, 0, 0.5], ["B", "2h", 0.5, 0.5, 0.1029], ["B", "2h", 0.5, 0.5, 0.4019], ["B", "8t", 0.2005, 0.5, 0.2546]], "relaxed_in": "r²SCAN", "starting_structure": "a calculated one from the Alexandria database"}, "values": {"sites": {"Sr": {"Vzz_1e21_V_per_m2": 0.22, "asymmetry": 0.0, "isotope": "87Sr", "quadrupole_coupling_size_MHz": 1.6, "highest_NQR_line_MHz": 0.267}, "Sc": {"Vzz_1e21_V_per_m2": -0.07, "asymmetry": 0.0, "isotope": "45Sc", "quadrupole_coupling_size_MHz": 0.361, "highest_NQR_line_MHz": 0.077}, "B1": {"Vzz_1e21_V_per_m2": -1.03, "asymmetry": 0.0, "Vzz_axis": "along c (towards a neighbouring B)", "isotope": "11B", "quadrupole_coupling_size_MHz": 1.01, "highest_NQR_line_MHz": 0.505}, "B2": {"Vzz_1e21_V_per_m2": -1.45, "asymmetry": 0.0, "Vzz_axis": "along c (towards a neighbouring B)", "isotope": "11B", "quadrupole_coupling_size_MHz": 1.43, "highest_NQR_line_MHz": 0.714}, "B3": {"Vzz_1e21_V_per_m2": -1.26, "asymmetry": 0.03, "Vzz_axis": "at right angles to c (towards a neighbouring B)", "isotope": "11B", "quadrupole_coupling_size_MHz": 1.24, "highest_NQR_line_MHz": 0.62}}}, "ground_state": {"method": "r²SCAN", "program": "dft", "energy_above_hull_meV_per_atom": 72, "magnetic_order": "none"}, "notes_on_the_results": {"notes": ["By Löwdin's projections, B1's p orbital along the axis of Vzz holds 0.91 electrons, and the two across it 0.78 each on average; B2's p orbital along the axis of Vzz holds 0.96 electrons, and the two across it 0.79 each on average; B3's p orbital along the axis of Vzz holds 0.93 electrons, and the two across it 0.78 each on average. These counts move charge from anions to cations, so they compare only between sites with like neighbours, and to about 0.03 electron. In our tests an imbalance of under 0.2 electron followed the gradient poorly.", "At Sr and Sc, a coarser mesh of k-points may change the gradient by up to a quarter, or by 0.04 × 10²¹ V/m² where it is small."]}, "run_times": {"this_property": ["r²SCAN single point with electric field gradients (14 atoms, 1,280 k-points): 4 s on 16 vCPUs (AMD EPYC).", "r²SCAN single point with electric field gradients (14 atoms, 576 k-points): 12 s on 4 vCPUs (Intel Xeon).", "r²SCAN single point (14 atoms, 576 k-points): 22 s on 4 vCPUs (Intel Xeon).", "Together these used 3.3 vCPU-minutes."]}}